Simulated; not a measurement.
{"what": "Modifying a surface, as before an etch: added F, on bare Si(111), with adatoms and rest atoms (2×2)", "coverage": "24 F atoms in the cell, which is 15.6 per nm², or 2 for each (1×1) cell of the unreconstructed face", "series": "The coverage changes, through 2, 4, 6, 8, 12, 16, 18, 24 and 30 in the cell.", "method": "Plane-wave PAW DFT in our DFT code, with a smooth cutoff centred on 570 eV, a Γ-centred 3×3 mesh, a dipole correction, and Gaussian smearing of 0.02 eV, extrapolated to zero. Slabs and gases were relaxed in r²SCAN+rVV10. RPBE, rev-vdW-DF2 and HSE06 are single points on the r²SCAN+rVV10 structures and lattice, and of those only rev-vdW-DF2 has dispersion. The cell keeps the untreated lattice, so a modified layer can be strained. Energies have no zero-point, thermal or spin–orbit terms, and none is a barrier. Each slab's energy had a search for lower electronic states, spin-polarised ones included (a lighter one in HSE06). Each gas is the lowest of a few shapes, in each functional's own lowest spin, which needn't be the measured ground state.", "starting_surface": "H₁₂Si₇₅, over 153.5 Å². The slab was cut from the bulk crystal, with 3 bilayers, adatoms on T4 sites and an H-capped back. The lowest bilayer and its H are held. The (2×2) pattern is a model of the real face's larger 7×7 reconstruction.", "search": "Basin hopping with short anneals, on the learned potentials PET-MAD-XS and PET-MAD-S (1.6), which have no spin, tried 16,389 structures, with the added atoms on the surface, in its bonds and beneath it. From the lowest, 400 more were tried on another learned potential. The lowest structures with other added elements were also tried here, first on a learned potential. The surface's own atoms could move, but none was added or lost. A structure didn't count if a molecule had come off, if two like added atoms had bonded, if one lay among the held atoms, or if it stood over 6 Å above the starting top. DFT calculated 20 of them and relaxed 9, with PET-MAD-S choosing the optimiser's steps. The lowest in this cell needn't be the real surface's form, nor one that it can reach.", "known_errors": "This kind's check against measurements passed for structures, and missed for energies and levels. In r²SCAN+rVV10, 25 bond lengths of adatoms on metals, Si and Ge were off by a mean 1.3% (0.03 Å), and the commonest site was right in all 30 layers, though for I on Ni(100) the lowest structure was a rebuilt one, and not the measured overlayer. It overbound H, O, Cl and I on metals by a mean 12% of the bond to the free atom (0.41 eV in 14 cases, against a mark of 8%), and by 28% in the four with a halogen. On those 14, rev-vdW-DF2 erred by 12% and RPBE by 5%. They take the lowest calculated coverage, which can be below the measured one. In r²SCAN+rVV10, eight changes of a work function, ionisation energy or electron affinity were off by a mean 38% (0.51 eV, against a mark of 25%), and 11 of 12 measured signs were right. The largest error was 87% (2.6 eV), for O on diamond, where the search found a rebuilt layer that the real surface needn't have. No binding energy was checked on a semiconductor. Against nine measured enthalpies of reactions among main-group gases, the bare electronic energies were off by a mean 2% (0.16 eV) in r²SCAN+rVV10, 8% in RPBE, 5% in rev-vdW-DF2 and 2% in HSE06. Against four of tungsten's fluorides, which also lack spin–orbit coupling, r²SCAN+rVV10 overbound by a mean 7% (0.9 eV). Removal energies haven't been checked against measurements, and aren't etch rates. They can jump by several eV between coverages, with how well the hole heals. Of about 1,600 whose remaining atoms another calculation also reached, a fifth were over 10% lower with the rest in its lowest known form. RPBE's removal energies can be far below the others'. In one test each on Si, TiN and HfO₂, relaxing the slabs in RPBE at its own volume raised them by 1, 5 and 19% (up to 0.65 eV), which closed under a fifth of that difference. A second search, twice as hard and from another seed, ended over 0.05 eV a cell above or below the first in 3 of 78 plain overlayers, and in 33 of 76 rebuilt layers. Those 33 differed by a median 3% of the mean reaction energy (0.04 eV), and four by over 10%. On the same structures and one k-point, VASP differed from our DFT code by a mean 0.7% in both 173 reaction energies (0.01 eV) and 100 removal energies (0.03 eV). Lower structures can still have been missed. A rebuilt layer's shift of levels depends on the structure that its search ended in, which all the methods share. In 76 such layers a second search moved it by a mean 22% (0.24 eV) in r²SCAN+rVV10, and by up to 2 eV, with a change of sign. It moved 78 plain overlayers' shifts by a mean 4%, and seven of those by 0.05 to 0.5 eV.", "lowest_structure_in_r²SCAN+rVV10": "Back bonds broken in the cell: 24. Added atoms that lie beneath a neighbour: 0. Atoms other than H, N, O, S and halogens that lie over 1.2 Å from the starting places that they best match: 14 Si (up to 3.1 Å; 4 lifted by over 1.5 Å, and at most 1.9). With so many moved, another matching of the atoms could give far fewer broken and new bonds. New bonds among the surface's own atoms: 12 Si–Si.", "reaction_energies_eV (negative is downhill)": [{"reaction": "1/2 F₂(g) → F(surface)", "mean_from_the_starting_surface": {"r²SCAN+rVV10": -4.46, "RPBE": -3.99, "rev-vdW-DF2": -4.21, "HSE06": -4.35}, "methods_on_its_sign": "they agree", "mean_from_18_to_24_in_the_cell": {"r²SCAN+rVV10": -3.76, "RPBE": -3.37, "rev-vdW-DF2": -3.55, "HSE06": -3.61}}, {"reaction": "F(g) → F(surface)", "mean_from_the_starting_surface": {"r²SCAN+rVV10": -5.32, "RPBE": -4.97, "rev-vdW-DF2": -5.39, "HSE06": -5.12}, "methods_on_its_sign": "they agree"}, {"reaction": "HF(g) → F(surface) + 1/2 H₂(g)", "mean_from_the_starting_surface": {"r²SCAN+rVV10": -1.65, "RPBE": -1.29, "rev-vdW-DF2": -1.5, "HSE06": -1.44}, "methods_on_its_sign": "they agree"}], "taking_off_an_atom": {"about": "The energy to take one atom of the surface into the gas, alone or with ligands from within 5 Å. PET-MAD-S ranked up to 12 unlike atoms that have enough within that reach, mostly with only their own and the nearest others, and DFT relaxed what the easiest of those left behind. That had no further search, so each value is an upper bound on its reaction's energy in this cell. A lone atom was taken from a modified site. Bonds and moves are net changes, since a like atom can drop into the hole. Only these products were tried.", "from_this_surface": [{"leaves_as": "SiF₃(g)", "its_unpaired_electrons_in_r²SCAN+rVV10": 1, "energy_eV": {"r²SCAN+rVV10": 3.15, "RPBE": 2.19, "rev-vdW-DF2": 2.98, "HSE06": 2.75}, "methods_on_the_sign": "they agree", "bonds_cut": {"Si–Si": 1}, "its_ligands": "It had 3 of its 3 ligands already.", "atoms_tried": 12, "largest_move_of_the_rest_Å": 1.13}, {"leaves_as": "SiF₂(g)", "its_unpaired_electrons_in_r²SCAN+rVV10": 0, "energy_eV": {"r²SCAN+rVV10": 2.31, "RPBE": 1.15, "rev-vdW-DF2": 1.78, "HSE06": 1.76}, "methods_on_the_sign": "they agree", "bonds_cut": {"Si–Si": 1, "Si–F": 1}, "net_bonds_gained_by_the_rest": {"Si–F": 1}, "its_ligands": "It had 2 of its 2 ligands already.", "atoms_tried": 12, "largest_move_of_the_rest_Å": 1.9}, {"leaves_as": "SiF₄(g)", "its_unpaired_electrons_in_r²SCAN+rVV10": 0, "energy_eV": {"r²SCAN+rVV10": 2.16, "RPBE": 1.24, "rev-vdW-DF2": 2.08, "HSE06": 1.65}, "methods_on_the_sign": "they agree", "bonds_cut": {"Si–Si": 1, "Si–F": 1}, "its_ligands": "It had 3 of its 4 ligands, and took 1 from other atoms.", "atoms_tried": 12, "largest_move_of_the_rest_Å": 1.55}], "from_the_starting_surface": [{"leaves_as": "Si(g)", "its_unpaired_electrons_in_r²SCAN+rVV10": 2, "energy_eV": {"r²SCAN+rVV10": 5.23, "RPBE": 4.85, "rev-vdW-DF2": 5.2, "HSE06": 5.11}, "methods_on_the_sign": "they agree", "bonds_cut": {"Si–Si": 4}, "atoms_tried": 5, "largest_move_of_the_rest_Å": 0.53}]}, "the_modified_layer": {"about": "All in r²SCAN+rVV10, as means over each group. For the surface's own atoms, two numbers are the values before and after the modification. Bonds are judged by distance. A back bond joins two of the starting surface's atoms, other than H and terminal groups, and counts as broken once it's 25% longer or another atom has gone into it. ICOHP (more negative for a stronger covalent bond, and not a bond energy) and the bond order ICOBI come from our DFT code's own, still provisional projection, and compare only between bonds of the same elements. Bader's charges are left out where their basins are in doubt. Löwdin's depend on the projection, and show only trends.", "added_atoms": [{"atoms": "24 F, bonded to 1 Si", "height_over_those_Å": 0.59, "Bader_charge_e": -0.86, "Löwdin_charge_e": -0.46, "F–Si": {"length_Å": 1.579, "range_Å": [1.56, 1.61], "ICOHP_eV": -8.74, "ICOBI": 0.69}}], "lowest_and_highest_added_atom_over_the_starting_top_Å": [-0.8, 2.21], "mean_distance_to_the_nearest_like_added_atom_Å": {"F": 2.56}, "the_surface's_atoms": [{"atoms": "1 Si, bonded to 1 F of the added atoms", "rise_Å": 0.03, "Bader_charge_e": [-0.13, 0.87], "change_of_Löwdin_charge_e": 0.63, "back_bonds_an_atom": {"before": 4.0, "kept": 2.0, "broken": 2.0, "new": {"Si": 1.0}}, "kept_back_bonds": {"to": "Si", "length_Å": [2.395, 2.363], "ICOHP_eV": [-4.88, -5.43], "ICOBI": [0.857, 0.87]}}, {"atoms": "1 Si, bonded to 2 F of the added atoms", "rise_Å": 0.41, "Bader_charge_e": [-0.13, null], "change_of_Löwdin_charge_e": 1.16, "back_bonds_an_atom": {"before": 4.0, "kept": 2.0, "broken": 2.0}, "kept_back_bonds": {"to": "Si", "length_Å": [2.396, 2.346], "ICOHP_eV": [-4.88, -5.75], "ICOBI": [0.857, 0.86]}}, {"atoms": "3 Si, bonded to 3 F of the added atoms", "rise_Å": 1.17, "Bader_charge_e": [0.13, null], "change_of_Löwdin_charge_e": 1.57, "back_bonds_an_atom": {"before": 4.0, "kept": 1.0, "broken": 3.0}, "kept_back_bonds": {"to": "Si", "length_Å": [2.47, 2.33], "ICOHP_eV": [-4.28, -6.13], "ICOBI": [0.852, 0.866]}}, {"atoms": "4 lifted Si, bonded to 3 F of the added atoms", "rise_Å": 1.81, "Bader_charge_e": [0.28, null], "change_of_Löwdin_charge_e": 1.84, "back_bonds_an_atom": {"before": 3.2, "kept": 0.2, "broken": 3.0, "new": {"Si": 0.8}}, "kept_back_bonds": {"to": "Si", "length_Å": [2.403, 2.309], "ICOHP_eV": [-5.29, -6.47], "ICOBI": [0.906, 0.89]}}], "broken_back_bonds_in_the_cell": 24}, "levels_eV": {"about": "The edges are the highest filled and lowest empty levels on the mesh, from the vacuum over the top face. The whole slab's are often states of its untreated back, so the upper half's take only levels with a third or more of their weight above about the starting slab's middle, and can jump by 1 eV or more as a level crosses that share. They are a thin slab's, which may be surface states, and aren't the bulk's ionisation energy or electron affinity.", "edges": {"r²SCAN+rVV10": {"before": {"whole_slab": [-5.07, -4.35], "upper_half": [-5.07, -4.35]}, "after": {"whole_slab": [-6.49, -5.3], "upper_half": [-6.87, -5.3]}}, "HSE06": {"before": {"whole_slab": [-5.21, -4.15], "upper_half": [-5.21, -4.15]}, "after": {"whole_slab": [-6.84, -5.24], "upper_half": [-7.22, -5.24]}}}, "rise_of_the_vacuum_level_over_the_held_atoms'_potential": {"r²SCAN+rVV10": 1.2, "RPBE": 1.17, "rev-vdW-DF2": 1.24, "HSE06": 1.39}}, "other_structures": {"others_that_r²SCAN+rVV10_relaxed_to_within_0.01_to_0.2_eV_a_cell": 1}, "structure": {"about": "Relaxed in r²SCAN+rVV10, in Cartesian Å, and without its 60 deepest atoms.", "cell": [[13.315, 0.0, 0.0], [-6.657, 11.531, 0.0], [0.0, 0.0, 29.0]], "added": ["F -0.76 1.48 13.94", "F 4.04 2.90 13.77", "F 6.44 5.40 13.73", "F 2.93 8.64 13.65", "F -2.22 6.62 13.64", "F -0.10 8.89 13.63", "F 9.32 4.79 13.58", "F 4.47 10.67 13.57", "F 3.08 0.54 13.54", "F 3.97 5.92 13.44", "F -2.58 9.40 13.32", "F -0.88 11.30 13.32", "F -1.31 3.87 13.29", "F 5.69 7.79 13.24", "F 8.66 7.21 13.18", "F 1.61 2.56 13.16", "F 1.97 10.93 13.14", "F 10.27 2.03 12.98", "F 0.51 6.06 12.84", "F 6.41 2.55 12.37", "F -6.23 11.06 12.08", "F 2.23 4.68 11.54", "F 2.21 7.19 11.32", "F 8.12 3.74 10.93"], "others": ["Si 3.07 1.99 12.94", "Si -3.52 6.13 12.92", "Si 5.42 6.27 12.92", "Si 3.22 9.99 12.90", "Si 11.81 2.36 12.88", "Si -1.13 9.81 12.88", "Si 1.25 5.93 11.47", "Si 6.84 2.77 10.86", "Si 3.46 1.99 10.63", "Si 5.56 5.99 10.61", "Si -1.02 2.20 10.61", "Si -3.31 5.99 10.61", "Si 3.45 9.83 10.59", "Si -0.96 9.66 10.56", "Si -6.27 10.96 10.48", "Si 4.89 3.79 9.88", "Si 11.50 0.07 9.80", "Si 1.22 1.58 9.80", "Si 7.80 6.47 9.76", "Si 1.23 10.18 9.72", "Si -1.75 7.57 9.72", "Si -1.86 4.25 9.72", "Si 4.89 0.24 9.68", "Si 4.88 8.09 9.68", "Si -0.10 5.85 9.60", "Si 7.18 8.82 9.58", "Si 7.20 0.93 9.57"]}, "run_times": ["r²SCAN+rVV10 relaxation of the starting surface in our DFT code, with other functionals' single points (87 atoms): 509 s on 16 vCPUs (AMD EPYC).", "r²SCAN+rVV10 relaxations of a gas in our DFT code, with other functionals' single points, 8 runs (1 to 5 atoms): 29 to 1,851 s each on 8 vCPUs (AMD EPYC).", "r²SCAN+rVV10 relaxations with the treatment undone, in our DFT code (87 atoms): 592 s on 16 vCPUs (AMD EPYC 9755).", "r²SCAN+rVV10 relaxations of the surfaces that products leave behind, in our DFT code, with other functionals' single points, 2 runs (86 to 107 atoms): 1,273 to 13,252 s each on 16 vCPUs (AMD EPYC, Intel Xeon).", "HSE06 single points in our DFT code, from r²SCAN+rVV10's states, 2 runs (87 to 111 atoms): 68 to 134 s each on one H100.", "basin hopping on the learned potentials PET-MAD-XS and PET-MAD-S (1.6), 2 runs (111 atoms): 1,971 to 2,460 s each on 16 vCPUs (AMD EPYC).", "random changes to structures, with no calculation, 2 runs: 6 to 9 s each on 4 vCPUs (Intel Xeon).", "relaxations with a learned potential, and not DFT, 4 runs (111 atoms): 1 to 40 s each on one shared H100.", "r²SCAN+rVV10 relaxations of a coverage's candidates in our DFT code, with other functionals' single points (111 atoms): 3,628 s on 16 vCPUs (Intel Xeon).", "a look for atoms to remove, on the learned potential PET-MAD-S (1.6): 85 s on 16 vCPUs (Intel Xeon)."]}